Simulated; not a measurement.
{"formula": "La2SiTe", "space_group": "P4/mmm", "property": "relaxed structure and formation energy", "method": {"name": "r²SCAN+rVV10", "program": "dft"}, "notes": ["A learned potential took the relaxation's first steps, and DFT finished it. No distortion of lower symmetry was looked for, except any that an order of spins or orbitals brings, so the crystal may be unstable against one.", "The values with spin–orbit coupling rest on a further run, with no atom moved. All the others leave it out.", "The hull is built from a list of measured and predicted phases of these elements, in the same method. Most of those were relaxed by a learned potential and then loosely by DFT, which in a few left the potential's cell as it was.", "The states at the Fermi level are averaged over about 0.1 eV.", "A label such as La1 counts that element's sites, in the structure's order.", "The formation energy is relative to double hcp La, diamond Si and trigonal Te.", "Our list of phases has no other structure of this formula, so none was compared."], "values": {"formation_energy_eV_per_atom": -1.294, "energy_above_hull_meV_per_atom": 93, "cohesive_energy_eV_per_atom": 5.24, "band_gap_eV": 0.0, "states_at_fermi_level_per_eV_per_atom": 0.28, "unenhanced_sommerfeld_coefficient_mJ_per_K2_per_mol_of_atoms": 0.66, "density_g_per_cm3": 5.62, "volume_Å3_per_atom": 32.02, "magnetic_order": "none", "formation_energy_with_spin_orbit_eV_per_atom": -1.293, "band_gap_with_spin_orbit_eV": 0.0, "states_at_fermi_level_with_spin_orbit_per_eV_per_atom": 0.28, "dimensions_of_bonding": 3, "is_polar": false, "nearest_neighbours_Å": {"La–Si": 3.17, "La–Te": 3.17}, "neighbours": {"La1": "2 Si at 3.17 Å and 4 Te at 3.18 Å", "La2": "2 Te at 3.17 Å and 4 Si at 3.18 Å", "Si": "6 La (2 at 3.17 and 4 at 3.18 Å) [octahedron]", "Te": "6 La (2 at 3.17 and 4 at 3.18 Å) [TeLa₆ octahedron]"}, "lowest_mixture_of_other_formulas": [{"formula": "La3SiTe2", "space_group": "Fddd", "share_of_atoms": 0.75, "formation_energy_eV_per_atom": -1.576, "structure_is_from": "Alexandria"}, {"formula": "LaSi", "space_group": "Cmcm", "share_of_atoms": 0.25, "formation_energy_eV_per_atom": -0.824, "structure_is_from": "the Materials Project"}], "energy_above_that_mixture_meV_per_atom": 93}, "structure": {"cell": {"a": 4.497, "c": 6.334}, "sites": [["La", "1a", 0, 0, 0], ["La", "1d", 0.5, 0.5, 0.5], ["Si", "1b", 0, 0, 0.5], ["Te", "1c", 0.5, 0.5, 0]], "relaxed_in": "r²SCAN+rVV10", "before_relaxation": {"source": "a calculated one from the Alexandria database", "space_group": "P4/mmm", "cell": {"a": 4.495, "c": 6.336}, "sites": [["La", "1a", 0, 0, 0], ["La", "1d", 0.5, 0.5, 0.5], ["Si", "1b", 0, 0, 0.5], ["Te", "1c", 0.5, 0.5, 0]]}}, "notes_on_the_results": {"notes": ["Through its 4 Te, La1 shares edges with 4 La, and corners with 12 La (La–Te–La 90 to 180°). Through its 2 Te, La2 shares corners with 10 La (La–Te–La 90 to 180°). That count leaves out Si.", "No lower state came from starting with parallel or opposed spins.", "Its electrons could fill whole bands, but these overlap the next by at least 0.87 eV."], "on_the_method": {"known_error": "On compounds with a large volume per atom in our tests, it missed measured formation enthalpies by 0.06 eV per atom and volumes by 1.7% on average. Its competing phases and elements may have used any of our builds. Put on one zero, their energies agreed within 0.13 meV per atom in nine of ten, but about one magnetic run in fifty ended in another state."}}, "run_times": {"relaxation_and_ground_state": ["The learned potential PET-MAD, first guess at the structure, which DFT may not use (4 atoms): 10 s on 4 vCPUs (AMD EPYC).", "r²SCAN+rVV10 single point, 9 runs: from 3 s (4 atoms, 256 k-points, light settings) to 7 s (8 atoms, 128 k-points, spin-polarised, light settings) on 4 vCPUs, summing to 49 s.", "r²SCAN+rVV10 relaxation (4 atoms, 294 k-points, 4 steps): 5 s on 4 vCPUs (AMD EPYC).", "r²SCAN+rVV10 relaxation (4 atoms, 1,694 k-points, 4 steps): 5 s on 16 vCPUs (AMD EPYC).", "r²SCAN+rVV10 single point with band energies (4 atoms, 360 k-points, bands at 186 k-points): 9 s on 4 vCPUs (AMD EPYC).", "r²SCAN+rVV10 single point with density of states (4 atoms, 1,521 k-points): 14 s on 4 vCPUs (AMD EPYC).", "r²SCAN+rVV10+SOC single point with density of states (4 atoms, 1,521 k-points): 8 s on 16 vCPUs (AMD EPYC).", "Together these used 9.3 vCPU-minutes."]}}